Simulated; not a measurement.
{"formula": "ZrPdAu", "space_group": "I4mm", "property": "electric field gradients and quadrupole couplings", "method": {"name": "r²SCAN", "program": "our DFT code", "known_error": "These runs use's own PAW data, which differ from the ground state's."}, "notes": ["The gradients are for atoms at rest. Vzz is the tensor's principal value of largest size. A coupling is the size of eQVzz/h, for the isotope's tabulated quadrupole moment Q (Stone, IAEA, INDC(NDS)-0833, 2021).", "Spin–orbit coupling is left out, which can move the gradients at and beside Au. In our tests it moved some heavy elements' by next to nothing, and Bi's in Bi₂Se₃ by over half."], "caution": "Some of these results are doubtful; see the notes after them.", "structure": {"cell": {"a": 3.52, "c": 8.672}, "sites": [["Zr", "2a", 0, 0, 0], ["Pd", "2a", 0, 0, 0.3396], ["Au", "2a", 0, 0, 0.6681]], "relaxed_in": "r²SCAN", "starting_structure": "a calculated one from the Open Quantum Materials Database"}, "values": {"sites": {"Zr": {"Vzz_1e21_V_per_m2": -0.57, "asymmetry": 0.0, "isotope": "91Zr", "quadrupole_coupling_size_MHz": 2.41, "highest_NQR_line_MHz": 0.724}, "Pd": {"Vzz_1e21_V_per_m2": -4.96, "asymmetry": 0.0, "isotope": "105Pd", "quadrupole_coupling_size_MHz": 79.1, "highest_NQR_line_MHz": 23.7}, "Au": {"Vzz_1e21_V_per_m2": -15.6, "asymmetry": 0.0, "Vzz_axis": "along c (along its bonds to Pd and Zr)", "isotope": "197Au", "quadrupole_coupling_size_MHz": 206, "highest_NQR_line_MHz": 103}}}, "ground_state": {"method": "r²SCAN", "program": "our DFT code", "energy_above_hull_meV_per_atom": 0, "magnetic_order": "none"}, "notes_on_the_results": {"notes": ["By Löwdin's projections in our DFT code, Au's d orbitals hold 9.55 electrons, and dxy + dx²−y² − (dxz + dyz)/2 − dz² is +0.04, with z along the axis of Vzz. These counts move charge from anions to cations, so they compare only between sites with like neighbours, and to about 0.03 electron. A positive imbalance makes Vzz more positive, but uneven p orbitals, which aren't counted, often outweigh it.", "The gradient at Pd is what is left of large parts that cancel. In our repeats of gradients over 0.3 × 10²¹ V/m² that passed our other checks, our DFT code's and VASP's sizes differed by over a quarter at 3 of 36 sites of Pd.", "The gradient at Au is less sure than the known error says. Those of linear gold(I) were 11 to 38% too small, and those of square-planar gold(III) up to 1.9 mm/s off, most of all where the measured one is near zero.", "At Zr and Pd, a coarser mesh of k-points may change the gradient by up to a quarter, or by 0.04 × 10²¹ V/m² where it is small."]}, "run_times": {"this_property": ["Our DFT code, r²SCAN single point with electric field gradients (3 atoms, 19,773 k-points): 2.4 min on 4 vCPUs (Intel Xeon).", "Our DFT code, r²SCAN single point with electric field gradients on a coarser k-mesh as a check (3 atoms, 7,776 k-points): 30 s on 4 vCPUs (Intel Xeon).", "Our DFT code, r²SCAN single point (3 atoms, 4,000 k-points): 23 s on 4 vCPUs (AMD EPYC).", "Together these used 13 vCPU-minutes."]}}